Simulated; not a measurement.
{"series": "A molecule breaks one of a surface atom's bonds (the etchant: HCl; the proton's relay: none; the surface: Si(100)-(2×1), with one H on each dimer atom; the site: 1; the atom's end groups: H; the atom's bonds to the solid: 3; the atom's replaced neighbours: 2 Ge; the kind of bond: one to the solid)", "what_changes": "the bond", "about": "These values are gathered from the members' own records, and the series may have further members that aren't given here. A pair of members is compared in the methods that have both. The methods disagree on it if two put it in opposite orders, each by more than any stated margin, and it's otherwise too close to tell if one is within that margin. Signs are counted likewise. A percentage is null where the mean size is within the margin. Agreement between methods doesn't show that they're right.", "quantities": [{"quantity": "the adsorption energy, in eV", "methods_and_checks": [{"for": ["to *Ge (a back bond)"], "about": "Plane-wave PAW DFT on slabs in the DFT code, with no zero-point terms. A learned potential proposed the structures, r²SCAN+rVV10 converged them, and any other method is a single point on those. Where 17 saddles from the same search were set against experiments, mostly for small molecules on silicon and metals, r²SCAN+rVV10's energy from the gas was off by 0.38 eV on average (70% of their mean size), and too low in 16. Against seven measured activation energies of eliminations from silanes, halodisilanes and germanes in the gas, r²SCAN+rVV10 with zero-point terms was off by 0.18 eV on average (8%), and missed our mark on the changes between like reactions (0.28 eV off, or about 100% of their mean size). On those molecules ωB97M-V (7%) and CCSD(T) (5%) met our marks. The highest step of one atom's removal didn't predict the measured activation energies of eight whole etches of Si and SiO₂, and missed our mark. Three of those, all by halogens or their atoms, had a stage for which no path to a stable product was found, and the other five were off by 0.8 eV on average (about 80%). RPBE has no dispersion term, so can put a state that dispersion binds, as it does a large adsorbed molecule, far too high. The methods' agreement is therefore also counted without it."}, {"for": ["to *SiH (a dimer bond)"], "about": "Plane-wave PAW DFT on slabs in the DFT code, with no zero-point terms. A learned potential proposed the structures, r²SCAN+rVV10 converged them, and any other method is a single point on those. Where 17 saddles from the same search were set against experiments, mostly for small molecules on silicon and metals, r²SCAN+rVV10's energy from the gas was off by 0.38 eV on average (70% of their mean size), and too low in 16. Against seven measured activation energies of eliminations from silanes, halodisilanes and germanes in the gas, r²SCAN+rVV10 with zero-point terms was off by 0.18 eV on average (8%), and missed our mark on the changes between like reactions (0.28 eV off, or about 100% of their mean size). On those molecules ωB97M-V (7%) and CCSD(T) (5%) met our marks. The highest step of one atom's removal didn't predict the measured activation energies of eight whole etches of Si and SiO₂, and missed our mark. Three of those, all by halogens or their atoms, had a stage for which no path to a stable product was found, and the other five were off by 0.8 eV on average (about 80%). RPBE has no dispersion term, so can put a state that dispersion binds, as it does a large adsorbed molecule, far too high. The methods' agreement is therefore also counted without it. A value “on a cluster” is a hybrid's on the slab, corrected to the named method on a cluster that is cut from it, and so isn't independent of that hybrid's."}], "members": [{"member": "to *Ge (a back bond)", "note": "Its own record lists a doubt.", "r²SCAN+rVV10": -0.17, "HSE06-D3(BJ)": -0.22, "rev-vdW-DF2": -0.17, "RPBE": 0.14, "ωB97M-V": -0.19}, {"member": "to *SiH (a dimer bond)", "note": "Its own record lists a doubt.", "r²SCAN+rVV10": -0.14, "CCSD(T) on a cluster": -0.15, "HSE06-D3(BJ)": -0.18, "rev-vdW-DF2": -0.14, "RPBE": 0.08, "ωB97M-V": -0.16}], "agreement": {"margin": 0.03, "all methods but RPBE and CCSD(T) on a cluster": {"on_each_member's_sign": {"agree": 2, "disagree": 0}, "on_each_pair's_order": {"agree": 0, "disagree": 0, "too_close_to_tell": 1}}, "all methods": {"on_each_member's_sign": {"agree": 0, "disagree": 2}, "on_each_pair's_order": {"agree": 0, "disagree": 1}}, "HSE06-D3(BJ) against r²SCAN+rVV10": {"on_each_member's_sign": {"agree": 2, "disagree": 0}, "on_each_pair's_order": {"agree": 0, "disagree": 0, "too_close_to_tell": 1}, "mean_difference": -0.045, "mean_absolute_difference_as_percent_of_the_mean_size": 29.0, "mean_absolute_difference_in_changes_between_members_as_percent_of_their_mean_size": null}, "rev-vdW-DF2 against r²SCAN+rVV10": {"on_each_member's_sign": {"agree": 2, "disagree": 0}, "on_each_pair's_order": {"agree": 0, "disagree": 0, "too_close_to_tell": 1}, "mean_difference": 0.0, "mean_absolute_difference_as_percent_of_the_mean_size": 0.0, "mean_absolute_difference_in_changes_between_members_as_percent_of_their_mean_size": null}, "ωB97M-V against r²SCAN+rVV10": {"on_each_member's_sign": {"agree": 2, "disagree": 0}, "on_each_pair's_order": {"agree": 0, "disagree": 0, "too_close_to_tell": 1}, "mean_difference": -0.02, "mean_absolute_difference_as_percent_of_the_mean_size": 12.9, "mean_absolute_difference_in_changes_between_members_as_percent_of_their_mean_size": null}, "RPBE against r²SCAN+rVV10": {"on_each_member's_sign": {"agree": 0, "disagree": 2}, "on_each_pair's_order": {"agree": 0, "disagree": 0, "too_close_to_tell": 1}, "mean_difference": 0.265, "mean_absolute_difference_as_percent_of_the_mean_size": 171.0, "mean_absolute_difference_in_changes_between_members_as_percent_of_their_mean_size": null}}}, {"quantity": "the reaction energy, in eV", "methods_and_checks": [{"for": ["to *Ge (a back bond)"], "about": "Plane-wave PAW DFT on slabs in the DFT code, with no zero-point terms. A learned potential proposed the structures, r²SCAN+rVV10 converged them, and any other method is a single point on those. Where 17 saddles from the same search were set against experiments, mostly for small molecules on silicon and metals, r²SCAN+rVV10's energy from the gas was off by 0.38 eV on average (70% of their mean size), and too low in 16. Against seven measured activation energies of eliminations from silanes, halodisilanes and germanes in the gas, r²SCAN+rVV10 with zero-point terms was off by 0.18 eV on average (8%), and missed our mark on the changes between like reactions (0.28 eV off, or about 100% of their mean size). On those molecules ωB97M-V (7%) and CCSD(T) (5%) met our marks. The highest step of one atom's removal didn't predict the measured activation energies of eight whole etches of Si and SiO₂, and missed our mark. Three of those, all by halogens or their atoms, had a stage for which no path to a stable product was found, and the other five were off by 0.8 eV on average (about 80%). RPBE has no dispersion term, so can put a state that dispersion binds, as it does a large adsorbed molecule, far too high. The methods' agreement is therefore also counted without it."}, {"for": ["to *SiH (a dimer bond)"], "about": "Plane-wave PAW DFT on slabs in the DFT code, with no zero-point terms. A learned potential proposed the structures, r²SCAN+rVV10 converged them, and any other method is a single point on those. Where 17 saddles from the same search were set against experiments, mostly for small molecules on silicon and metals, r²SCAN+rVV10's energy from the gas was off by 0.38 eV on average (70% of their mean size), and too low in 16. Against seven measured activation energies of eliminations from silanes, halodisilanes and germanes in the gas, r²SCAN+rVV10 with zero-point terms was off by 0.18 eV on average (8%), and missed our mark on the changes between like reactions (0.28 eV off, or about 100% of their mean size). On those molecules ωB97M-V (7%) and CCSD(T) (5%) met our marks. The highest step of one atom's removal didn't predict the measured activation energies of eight whole etches of Si and SiO₂, and missed our mark. Three of those, all by halogens or their atoms, had a stage for which no path to a stable product was found, and the other five were off by 0.8 eV on average (about 80%). RPBE has no dispersion term, so can put a state that dispersion binds, as it does a large adsorbed molecule, far too high. The methods' agreement is therefore also counted without it. A value “on a cluster” is a hybrid's on the slab, corrected to the named method on a cluster that is cut from it, and so isn't independent of that hybrid's."}], "members": [{"member": "to *Ge (a back bond)", "note": "Its own record lists a doubt. It's to the lowest product found. The first search's product gives -0.12 eV in r²SCAN+rVV10. ", "r²SCAN+rVV10": -0.17, "HSE06-D3(BJ)": -0.14, "rev-vdW-DF2": -0.15, "RPBE": 0.27, "ωB97M-V": -0.19}, {"member": "to *SiH (a dimer bond)", "note": "Its own record lists a doubt.", "r²SCAN+rVV10": -0.97, "CCSD(T) on a cluster": -0.95, "HSE06-D3(BJ)": -0.96, "rev-vdW-DF2": -0.92, "RPBE": -0.46, "ωB97M-V": -1.05}], "agreement": {"margin": 0.03, "all methods but RPBE and CCSD(T) on a cluster": {"on_each_member's_sign": {"agree": 2, "disagree": 0}, "on_each_pair's_order": {"agree": 1, "disagree": 0}}, "all methods": {"on_each_member's_sign": {"agree": 1, "disagree": 1}, "on_each_pair's_order": {"agree": 1, "disagree": 0}}, "HSE06-D3(BJ) against r²SCAN+rVV10": {"on_each_member's_sign": {"agree": 2, "disagree": 0}, "on_each_pair's_order": {"agree": 1, "disagree": 0}, "mean_difference": 0.02, "mean_absolute_difference_as_percent_of_the_mean_size": 3.5, "mean_absolute_difference_in_changes_between_members_as_percent_of_their_mean_size": 2.5}, "rev-vdW-DF2 against r²SCAN+rVV10": {"on_each_member's_sign": {"agree": 2, "disagree": 0}, "on_each_pair's_order": {"agree": 1, "disagree": 0}, "mean_difference": 0.035, "mean_absolute_difference_as_percent_of_the_mean_size": 6.1, "mean_absolute_difference_in_changes_between_members_as_percent_of_their_mean_size": 3.7}, "ωB97M-V against r²SCAN+rVV10": {"on_each_member's_sign": {"agree": 2, "disagree": 0}, "on_each_pair's_order": {"agree": 1, "disagree": 0}, "mean_difference": -0.05, "mean_absolute_difference_as_percent_of_the_mean_size": 8.8, "mean_absolute_difference_in_changes_between_members_as_percent_of_their_mean_size": 7.5}, "RPBE against r²SCAN+rVV10": {"on_each_member's_sign": {"agree": 1, "disagree": 1}, "on_each_pair's_order": {"agree": 1, "disagree": 0}, "mean_difference": 0.475, "mean_absolute_difference_as_percent_of_the_mean_size": 83.3, "mean_absolute_difference_in_changes_between_members_as_percent_of_their_mean_size": 8.7}}}]}